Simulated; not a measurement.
{"formula": "Ba2SiTe2Se2", "space_group": "P2_1/m", "property": "electronic permittivity and Born charges", "method": {"name": "HSE06 perturbation theory, with the ions held, on the structure from r²SCAN+rVV10", "program": "dft", "known_error": "In our tests of HSE06 on 19 crystals without moments, the electronic permittivity was typically 2% from the measured one, and at worst 35% too low."}, "notes": ["The indices and the reflectance, at normal incidence, hold well below the gap and above the vibrations, and the polarisability is by Clausius and Mossotti's relation. A single permittivity is a mean over directions, and the single index and the reflectance follow from the mean electronic permittivity. The principal indices are listed lowest first, and the birefringence is their spread.", "Tensors have x along a and y in the plane of a and b, and a Born tensor is that of the atom at its site's listed position, with a row for each direction of the field. An element's sites are numbered in the structure's order.", "The structure's stability wasn't tested in HSE06.", "The values leave out spin–orbit coupling.", "The remaining notes are on the crystal's structure and ground state.", "The gap in r²SCAN+rVV10 is typically 20 to 30% too narrow, by our tests.", "With spin–orbit coupling a gap in r²SCAN+rVV10 is usually too narrow, so it needn't be nearer the real one than the gap without."], "caution": "Some of these results are doubtful; see the notes after them.", "values": {"electronic_permittivity": 5.7, "refractive_index": 2.39, "principal_refractive_indices": [2.359, 2.368, 2.436], "birefringence": 0.077, "reflectance_below_the_gap": 0.168, "electronic_polarisability_Å3_per_formula_unit": 33.9, "electronic_permittivity_tensor": [[5.63, 0, -0.14], [0, 5.61, 0], [-0.14, 0, 5.87]], "born_charges_e": [{"site": "Ba1", "mean": 2.54, "tensor": [[2.86, 0, -0.25], [0, 2.62, 0], [-0.04, 0, 2.14]]}, {"site": "Ba2", "mean": 2.92, "tensor": [[2.57, 0, 0.17], [0, 2.8, 0], [-0.07, 0, 3.37]]}, {"site": "Si", "mean": 2.28, "tensor": [[2.23, 0, -0.28], [0, 1.96, 0], [-0.27, 0, 2.64]]}, {"site": "Te1", "mean": -2.04, "tensor": [[-2.46, 0, 0.64], [0, -1.62, 0], [0.78, 0, -2.05]]}, {"site": "Te2", "mean": -1.91, "tensor": [[-1.68, 0, -0.28], [0, -1.53, 0], [-0.46, 0, -2.51]]}, {"site": "Se", "mean": -1.89, "tensor": [[-1.76, -0.09, 0], [-0.08, -2.12, -0.08], [0.03, -0.03, -1.8]]}]}, "structure": {"cell": {"a": 7.318, "b": 7.169, "c": 9.363, "beta": 108.69}, "sites": [["Ba", "2e", 0.2111, 0.25, 0.0485], ["Ba", "2e", 0.2442, 0.25, 0.5628], ["Si", "2e", 0.7959, 0.25, 0.2057], ["Te", "2e", 0.6019, 0.25, 0.3835], ["Te", "2e", 0.6282, 0.25, 0.9261], ["Se", "4f", 0.0037, 0.4998, 0.7393]], "relaxed_in": "r²SCAN+rVV10", "starting_structure": "a calculated one from the Open Quantum Materials Database"}, "ground_state": {"method": "r²SCAN+rVV10", "program": "dft", "energy_above_hull_meV_per_atom": 0, "magnetic_order": "none"}, "notes_on_the_results": {"notes": ["Those differ slightly, which adds to the error of any difference between the runs, and can by itself fail a check.", "The field's first k-mesh was too coarse, so HSE06's response is from a finer one."]}, "run_times": {"this_property": ["HSE06 single point (14 atoms, 12 k-points): 23 s on 16 vCPUs (AMD EPYC).", "HSE06 DFPT permittivity and Born charges with their ground state (14 atoms, 12 k-points): 14 min on 32 vCPUs (AMD EPYC).", "r²SCAN DFPT permittivity and Born charges with their ground state (14 atoms, 12 k-points): 1.7 min on 16 vCPUs (AMD EPYC).", "r²SCAN DFPT permittivity and Born charges with their ground state (14 atoms, 36 k-points, further k-points of its own for the field's response): 52 s on 16 vCPUs (AMD EPYC).", "HSE06 DFPT permittivity and Born charges with their ground state (14 atoms, 36 k-points, further k-points of its own for the field's response): 3.2 min on 32 vCPUs (AMD EPYC).", "Together these used 10 vCPU-hours."]}}